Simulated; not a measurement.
{"formula": "Cs2PbNb6Cl18", "space_group": "R-3", "property": "electric field gradients and quadrupole couplings", "method": {"name": "r²SCAN+rVV10", "program": "dft", "known_error": "In our tests on 74 crystals, 83 quadrupole couplings of various elements lay typically 10% from the measured ones, and within 25% four times in five, though small ones can be far off."}, "notes": ["The gradients are for atoms at rest. Vzz is the tensor's principal value of largest size. A coupling is the size of eQVzz/h, for the isotope's tabulated quadrupole moment Q (Stone, IAEA, INDC(NDS)-0833, 2021). A site's number counts its element's sites in the structure's order.", "Spin–orbit coupling is left out, which can move the gradients at and beside Pb. In our tests it moved some heavy elements' by next to nothing, and Bi's in Bi₂Se₃ by over half.", "We haven't compared a gradient at Pb with measurement, so the known error doesn't cover it."], "caution": "The crystal's structure or ground state is in some doubt; see the notes after the results.", "structure": {"cell": {"a": 9.451, "c": 26.162}, "sites": [["Cs", "6c", 0, 0, 0.2771], ["Pb", "3a", 0, 0, 0], ["Nb", "18f", 0.0347, 0.1934, 0.5454], ["Cl", "18f", 0.0303, 0.2625, 0.9364], ["Cl", "18f", 0.0405, 0.2286, 0.3924], ["Cl", "18f", 0.0629, 0.2526, 0.166]], "relaxed_in": "r²SCAN+rVV10", "starting_structure": "a measured one from the Crystallography Open Database"}, "values": {"sites": {"Cs": {"Vzz_1e21_V_per_m2": 3.13, "asymmetry": 0.0, "isotope": "133Cs", "quadrupole_coupling_size_MHz": 0.26, "highest_NQR_line_MHz": 0.056}, "Pb": {"Vzz_1e21_V_per_m2": -1.4, "asymmetry": 0.0}, "Nb": {"Vzz_1e21_V_per_m2": -8.42, "asymmetry": 0.01, "isotope": "93Nb", "quadrupole_coupling_size_MHz": 65.2, "highest_NQR_line_MHz": 10.9}, "Cl1": {"Vzz_1e21_V_per_m2": 11.3, "asymmetry": 0.44, "Vzz_axis": "at 13° to its shortest bond (to Nb)", "isotope": "35Cl", "quadrupole_coupling_size_MHz": 22.3, "highest_NQR_line_MHz": 11.5}, "Cl2": {"Vzz_1e21_V_per_m2": -7.63, "asymmetry": 0.76, "Vzz_axis": "at 89° to its shortest bond (to Nb)", "isotope": "35Cl", "quadrupole_coupling_size_MHz": 15.1, "highest_NQR_line_MHz": 8.24}, "Cl3": {"Vzz_1e21_V_per_m2": -8.36, "asymmetry": 0.67, "Vzz_axis": "at 88° to its shortest bond (to Nb)", "isotope": "35Cl", "quadrupole_coupling_size_MHz": 16.5, "highest_NQR_line_MHz": 8.85}}}, "ground_state": {"method": "r²SCAN+rVV10", "program": "dft", "energy_above_hull_meV_per_atom": 0, "magnetic_order": "none"}, "notes_on_the_results": {"notes": ["By Löwdin's projections, Cl1's p orbital along the axis of Vzz holds 1.71 electrons, and the two across it 1.89 each on average; Cl2's p orbital along the axis of Vzz holds 1.85 electrons, and the two across it 1.72 each on average; Cl3's p orbital along the axis of Vzz holds 1.86 electrons, and the two across it 1.71 each on average. These counts move charge from anions to cations, so they compare only between sites with like neighbours, and to about 0.03 electron. In our tests an imbalance of under 0.2 electron followed the gradient poorly.", "The remaining notes are on the crystal's structure and ground state.", "Spin–orbit coupling narrows the gap in r²SCAN+rVV10 little, if at all. In our tests on such compounds of Pb, Bi or Po, that gap was typically 20 to 30% narrower than HSE06's, which may itself be too wide."]}, "run_times": {"this_property": ["r²SCAN+rVV10 single point with electric field gradients (27 atoms, 4×4×4 k-mesh): 18 s on 16 vCPUs (AMD EPYC).", "r²SCAN+rVV10 single point (27 atoms, 4×4×4 k-mesh): 22 s on 16 vCPUs (AMD EPYC).", "Together these used 11 vCPU-minutes."]}}